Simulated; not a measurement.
{"formula": "NaBa4Sb3O12", "space_group": "Im-3m", "property": "point defect", "of": {"defect": "Sb on Na's site"}, "method": {"name": "HSE06 supercell at one k-point, with the atoms held where r²SCAN left them after a search in PBEsol, and corrected for its size", "program": "VASP 6.6.1, with our DFT code for the band gap and the permittivities, and pydefect 0.10.1 for the correction"}, "notes": ["Charges from +4 to +2 were calculated, in a supercell of 80 atoms whose images lie 11.7 Å apart. There, at one mean-value k-point, away from Γ, VASP relaxed nine defect structures with PBEsol, and then, with r²SCAN, the best at each charge that the defect held. A relaxation stops, often at its first step in the second functional, once it is predicted to gain under 4 meV more in the first or 8 meV in the second, and that gain is counted. One that runs out of steps may have up to 50 meV left. The size correction (after Kumagai and Oba) uses a static permittivity of 23.", "VASP then ran HSE06 on four of the defect's structures and on the perfect cell, with the atoms held. Those are the states that were stable in r²SCAN or might become so, and the hybrid hasn't tested any other charge. The valence-band top is the perfect cell's highest level, moved by r²SCAN's step from its k-point to the true top, and the gap of 3.6 eV is HSE06's by our DFT code. These values leave out spin–orbit coupling, which hardly changes the ground state's gap.", "Only the nearest neighbours are listed, so longer bonds may be left out.", "The remaining notes are on the crystal's structure and ground state.", "The gap in r²SCAN is typically 20 to 30% too narrow, by our tests."], "caution": "Some of these results are doubtful; see the notes after them.", "values": {"host_band_gap_eV": 3.58, "stable_charges": null, "transition_levels": [{"charges": "+4/+2", "above_valence_band_eV": 1.66, "below_conduction_band_eV": 1.93}, {"charges": "+2/+1", "above_valence_band_eV": null, "below_conduction_band_eV": null}, {"charges": "+1/0", "above_valence_band_eV": null, "below_conduction_band_eV": null}]}, "structure": {"cell": {"a": 8.3}, "sites": [["Na", "2a", 0, 0, 0], ["Ba", "8c", 0.25, 0.25, 0.25], ["Sb", "6b", 0, 0.5, 0.5], ["O", "12d", 0.25, 0, 0.5], ["O", "12e", 0.2724, 0, 0]], "relaxed_in": "r²SCAN", "starting_structure": "a measured one from the Crystallography Open Database"}, "ground_state": {"method": "r²SCAN", "program": "our DFT code", "energy_above_hull_meV_per_atom": 0, "magnetic_order": "none"}, "notes_on_the_results": {"notes": ["The study in r²SCAN has these doubts. No charge more negative than +2 was calculated. The defect may rearrange again to take more carriers, so which of those are stable isn't known. The hybrid ran only on its structures, so a level beside a charge of +1 and 0 isn't settled here either.", "As the Fermi level rises through the gap, the defect's charge seems to go from +4 to +2, then +1, then 0. (+4/+2) lies 1.66 eV above the valence-band top and 1.93 eV below the conduction-band bottom. It takes more than one electron at once (negative U), and there the charge +3 lies 0.16 eV higher. (+2/+1) is shallow: no supercell had that charge, and a hydrogen-like model with a calculated band mass of 0.37 free-electron masses binds it by roughly 0.038 eV. (+1/0) is shallow: no supercell had that charge, and a hydrogen-like model with a calculated band mass of 0.37 free-electron masses binds it by under 0.01 eV. No negative state was found to be stable in the gap.", "Counting from the valence-band top, the study from r²SCAN's energies, in the same gap, has (+4/+2) at 1.74 eV; (+2/+1) shallow, about 0.038 eV from the conduction-band bottom by a hydrogen-like model; (+1/0) shallow, under 0.01 eV from the conduction-band bottom by a hydrogen-like model. Not all of that study's levels are settled.", "At a charge of +4, it has 6 O at 2.03 Å, where Na had 6 O at 2.26 Å. At a charge of +2, it has 6 O at 2.17 Å, where Na had 6 O at 2.26 Å.", "No run was made at a charge of +1 and 0, so a deeper state there isn't ruled out. No run was made at a negative charge, since the search stops where PBEsol shows no level of the defect's own for more electrons, so such a state isn't ruled out. Not every starting structure settled in the search for a distortion that traps an electron at a charge of +4, so a lower state at a charge of +3 may have been missed.", "HSE06 often makes so wide a gap too narrow, by a few tenths of an eV or, in the widest, by over 2 eV, so levels may lie further from one edge or both than is given, and one just inside the true gap may be missed."], "on_the_method": {"known_error": "This sort of defect wasn't checked systematically, but donors' levels deeper than 0.1 eV were 0.3 eV from measured ones on average, and anion vacancies' 0.5 eV."}}, "run_times": {"this_property": ["Our DFT code, r²SCAN single point (20 atoms, 32 k-points): 13 s on 4 vCPUs (Intel Xeon).", "Our DFT code, HSE06 single point (20 atoms, 32 k-points): 36 s on 16 vCPUs (Intel Xeon).", "Our DFT code, r²SCAN single point with band energies (20 atoms, 4×4×4 k-mesh, bands at 4 k-points): 13 s on 4 vCPUs (Intel Xeon).", "Our DFT code, r²SCAN DFPT Γ-point phonons, permittivity and Born charges with their ground state (20 atoms, 4×4×4 k-mesh, further k-points of its own for the field's response): 60 s on 16 vCPUs (Intel Xeon).", "pydefect, finite-size charge corrections, 19 runs: 1 to 6 s each on 4 vCPUs, summing to 44 s.", "Its runs, timed or not, include those on the perfect crystal, and the semilocal search for the defect's structures."]}}